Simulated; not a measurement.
{"formula": "FeTi4(PO4)6", "space_group": "P-1", "property": "band gap and magnetic moments under pressure", "method": {"name": "r²SCAN+U (U = 2.5 eV on Fe and 1.4 eV on Ti), from cells of slightly less and more volume with the shape and atoms relaxed, at 0 K", "program": "dft", "known_error": "In our tests of r²SCAN on nine mostly stiff crystals without moments, the gap's dE/d ln V was on average 1.0 eV from the measured one and its dE/dP 7 meV per GPa, though a soft crystal's error per GPa can be many times that, and those tests say nothing of a magnet's slopes."}, "notes": ["The remaining notes are on the crystal's structure and ground state.", "The crystal's structure is within 0.1 Å of space group R-3.", "In our tests on oxides, the gap in r²SCAN with a U missed measured ones by 0.5 eV on average, and was about as often too wide as too narrow.", "r²SCAN+U can choose the wrong magnetic order, or give one to a crystal that really has none.", "With a U, an order of the d orbitals can distort a crystal far more than it really does."], "caution": "The crystal's structure or ground state is in some doubt; see the notes after the results.", "structure": {"cell": {"a": 8.478, "b": 8.512, "c": 8.514, "alpha": 60.6, "beta": 60.71, "gamma": 60.7}, "sites": [["Fe", "1a", 0, 0, 0], ["Ti", "2i", 0.1448, 0.146, 0.1466], ["Ti", "2i", 0.3673, 0.3676, 0.3679], ["P", "2i", 0.0315, 0.7528, 0.4555], ["P", "2i", 0.2469, 0.5437, 0.9687], ["P", "2i", 0.4547, 0.0302, 0.7532], ["O", "2i", 0.0109, 0.1837, 0.3823], ["O", "2i", 0.0508, 0.9202, 0.2642], ["O", "2i", 0.0824, 0.7373, 0.9459], ["O", "2i", 0.1325, 0.301, 0.506], ["O", "2i", 0.1821, 0.383, 0.0091], ["O", "2i", 0.2219, 0.591, 0.4419], ["O", "2i", 0.2604, 0.0499, 0.9186], ["O", "2i", 0.2994, 0.5036, 0.1338], ["O", "2i", 0.3844, 0.0118, 0.1806], ["O", "2i", 0.4104, 0.5562, 0.7797], ["O", "2i", 0.4422, 0.2204, 0.5913], ["O", "2i", 0.4948, 0.867, 0.6986]], "relaxed_in": "r²SCAN+U (U = 2.5 eV on Fe and 1.4 eV on Ti)", "starting_structure": "a calculated one from the Materials Project"}, "values": {"gap_slope_with_pressure_meV_per_GPa": -40.9, "gap_slope_with_log_volume_eV": 4.49, "least_direct_gap_slope_with_log_volume_eV": 4.71, "log_moment_slope_with_log_volume": -0.07, "hydrostatic_bulk_modulus_GPa": 110}, "ground_state": {"method": "r²SCAN+U", "program": "dft", "energy_above_hull_meV_per_atom": 0, "band_gap_eV": 2.37, "magnetic_order": "ferromagnetic", "kind_of_order_is_decided_in_this_method": false}, "notes_on_the_results": {"notes": ["With 2% less and more volume (steps of 0.02 in ln V), and the shape and atoms relaxed, in the same magnetic order, the pressure changes by +2.27 and −2.12 GPa, which is a bulk modulus of 110 GPa. Each 1% of volume changes a by 0.44%, b by 0.49% and c by 0.49%, and the angles too.", "The r²SCAN+U gap changes by −86 meV when squeezed and by +93 meV when stretched, so dE/d ln V is 4.49 eV and dE/dP is −40.9 meV per GPa.", "The least direct gap changes by −91 meV when squeezed and by +98 meV when stretched, so its dE/d ln V is 4.71 eV and its dE/dP is −42.9 meV per GPa.", "The integral of the spin density's size, which is 0.12 μB per atom, changes by +0.17% when squeezed and by −0.11% when stretched, so d ln m/d ln V is −0.07. The net moment doesn't change.", "The remaining notes are on the crystal's structure and ground state.", "The crystal's relaxation began in space group R-3 with 35 atoms in the primitive cell, and didn't keep that symmetry.", "The magnetic order is undecided, since the lowest states are too close to rank with confidence. The spins lie 8.5 Å or more apart and hardly couple, so they would be paramagnetic at all but the lowest temperatures."]}, "run_times": {"this_property": ["r²SCAN+U relaxation in a fixed cell, 9 runs (35 atoms, 108 k-points, spin-polarised): from 58 s (1 step) to 7.0 min (6 steps) on 16 vCPUs (AMD EPYC), summing to 43 min.", "r²SCAN+U single point with band energies, 3 runs (35 atoms, 108 k-points, spin-polarised): from 56 s (bands at 52 k-points) to 97 s (bands at 51 k-points) on 16 vCPUs (AMD EPYC), summing to 4.0 min.", "Together these used 13 vCPU-hours."]}}